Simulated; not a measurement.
{"formula": "BN", "space_group": "F-43m", "property": "surface energy and band edges", "of": {"face": "(1 1 0)", "termination": "half a plane of BN, with BN at 1.28 Å beneath it as cut"}, "method": {"name": "r²SCAN on a slab, with HSE06 for the band edges that are marked so", "program": "dft", "known_error": "In our tests on ten faces, ionisation energies were on average 0.4 eV off in HSE06 and 0.8 in r²SCAN, and up to 1.1 and 1.7 too low (MgO), and seven faces' affinities 0.3 and 0.4 eV off on average, and up to 0.9 and 1.2; the surface energy is untested."}, "notes": ["The band edges are the crystal's own, and leave out the face's states in the gap.", "The cut leaves half of one plane on each side, and a face that ends in a whole plane can have very different values.", "The cut breaks 21.7 B–N (1.56 Å) bonds per nm², for the two new faces together.", "The slab is bare and stoichiometric. A learned potential (PET-OMat) chose its cut and starting positions, from which r²SCAN relaxed it, with its middle held. A reconstruction may have been missed.", "The remaining notes are on the crystal's structure and ground state.", "The measured crystal that matches it was made under high pressure, and may be only metastable at normal pressure.", "A real form can lie above another if it is made at high pressure or temperature. DFT can also misrank two forms, as r²SCAN puts rutile above anatase, and hcp Co above bcc.", "The gap in r²SCAN is typically 20 to 30% too narrow, by our tests."], "caution": "Some of these results are doubtful; see the notes after them.", "structure": {"cell": {"a": 3.61}, "sites": [["B", "4a", 0, 0, 0], ["N", "4c", 0.25, 0.25, 0.25]], "relaxed_in": "r²SCAN", "starting_structure": "a measured one from the Crystallography Open Database", "slab": {"atoms": 64, "thickness_A": 20.4, "surface_cell": {"a": 2.55, "b": 7.22, "gamma": 90.0}}}, "values": {"surface_energy_J_per_m2": 2.99, "ionisation_energy_eV": 6.62, "electron_affinity_eV": 1.62, "ionisation_energy_hse06_eV": 7.22, "electron_affinity_hse06_eV": 1.42, "gap_at_face_eV": 3.24, "filled_surface_states_above_valence_top_eV": 0.55, "empty_surface_states_below_conduction_bottom_eV": 1.22, "tensile_surface_stress_averaged_over_directions_N_per_m": 2.8, "outer_atoms_move_out_from_slab_middle_A": {"B": -0.14, "N": 0.01}}, "measured": ["Measured on BN (cubic, F-43m): electron affinity -0.3 eV."], "ground_state": {"method": "r²SCAN", "program": "dft", "energy_above_hull_meV_per_atom": 59, "magnetic_order": "none"}, "notes_on_the_results": {"notes": ["Those states suggest that broken B–N bonds are left dangling, and a face that rebonds can have a far lower energy and other band edges.", "Another cut of this face gives 2.98 J/m².", "The remaining notes are on the crystal's structure and ground state.", "The crystal lies 59 meV per atom above another structure of this formula, a measured one (COD 9008997) in space group P6_3/mmc, whose strongest bonds, judged by their lengths, form layers."]}, "run_times": {"this_property": ["The learned potential PET-OMat, screening and relaxations of candidate slabs, 2 runs (at most 128 atoms): 1.9 min (1 face) and 2.7 min (7 faces) on 16 vCPUs (AMD EPYC).", "r²SCAN relaxation in a fixed cell, 4 runs (cell with vacuum): from 20 s (32 atoms, 35 k-points, 4 steps) to 87 s (48 atoms, 21 k-points, 7 steps) on 16 vCPUs, summing to 3.4 min.", "r²SCAN single point, 8 runs: from 1 s (2 atoms, 912 k-points) to 34 s (32 atoms, 48 k-points, cell with vacuum) on 4 vCPUs, summing to 1.8 min.", "r²SCAN single point, 4 runs: from 15 s (2 atoms, 17,380 k-points) to 3.3 min (44 atoms, 220 k-points, cell with vacuum) on 16 vCPUs, summing to 4.6 min.", "r²SCAN single point with band energies, 2 runs (cell with vacuum): 22 s (32 atoms, 48 k-points, bands at 57 k-points) and 80 s (64 atoms, 24 k-points, bands at 38 k-points) on 16 vCPUs.", "r²SCAN single point with band energies, 2 runs (2 atoms, bands at 1 k-point): 1 s (432 k-points) and 1 s (8×8×8 k-mesh) on 4 vCPUs (AMD EPYC).", "HSE06 single point with band energies (2 atoms, 432 k-points, bands at 1 k-point): 2 s on 16 vCPUs (Intel Xeon).", "HSE06 single point, 2 runs (cell with vacuum): 27 s (24 atoms, 20 k-points) and 93 s (48 atoms, 10 k-points) on 16 vCPUs.", "Together these used 4.5 vCPU-hours.", "These runs were for 3 cuts of its faces together."]}}